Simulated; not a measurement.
{"formula": "ZrRhP", "space_group": "Pnma", "property": "surface energy and work function", "of": {"face": "(1 0 0)", "termination": "Zr, with Rh at 0.76 Å beneath it as cut"}, "method": {"name": "r²SCAN on a slab", "program": "dft", "known_error": "In our r²SCAN tests, work functions were 0.2 eV too low on average and up to 0.7 (37 faces of 16 crystals), and five elements' mean surface energies within 21% of measurement; compounds' are untested."}, "notes": ["The surface stress is rough: in our test on one face of a metal, it went from 0.8 to 1.9 N/m with the mesh and the thickness.", "The cut breaks 21.3 Zr–Rh (2.91 to 3.08 Å), 14.2 Zr–P (2.70 Å), 14.2 Zr–Zr (3.30 to 3.42 Å), 7.1 Rh–P (2.54 Å) and 7.1 Rh–Rh (2.82 Å) bonds per nm², for the two new faces together.", "The slab is bare and stoichiometric. A learned potential (PET-OMat) chose its cut and starting positions, from which r²SCAN relaxed it. A reconstruction may have been missed, and no other thickness was tried."], "caution": "The crystal's structure or ground state is in some doubt; see the notes after the results.", "values": {"surface_energy_J_per_m2": 2.4, "work_function_eV": 3.01, "tensile_surface_stress_averaged_over_directions_N_per_m": 0.0, "outer_atoms_move_out_from_slab_middle_A": {"Zr": -0.27}}, "structure": {"cell": {"a": 6.517, "b": 3.799, "c": 7.407}, "sites": [["Zr", "4c", 0.0267, 0.25, 0.1807], ["Rh", "4c", 0.1436, 0.25, 0.5626], ["P", "4c", 0.2605, 0.25, 0.878]], "relaxed_in": "r²SCAN", "starting_structure": "a calculated one from the Materials Project", "slab": {"atoms": 24, "thickness_A": 13.0, "surface_cell": {"a": 3.8, "b": 7.41, "gamma": 90.0}}}, "ground_state": {"method": "r²SCAN", "program": "dft", "energy_above_hull_meV_per_atom": 0, "magnetic_order": "none"}, "notes_on_the_results": {"notes": ["The remaining notes are on the crystal's structure and ground state.", "The ground state's bands, in r²SCAN, touch or overlap only slightly, and that functional can close a real gap."]}, "run_times": {"this_property": ["The learned potential PET-OMat, first guess at the structure, which DFT may not use (12 atoms): 11 s on 4 vCPUs (AMD EPYC).", "The learned potential PET-OMat, screening and relaxations of candidate slabs, 3 runs (at most 112 atoms): from 39 s (1 face) to 2.5 min (13 faces) on 16 vCPUs, summing to 3.9 min.", "r²SCAN relaxation in a fixed cell (60 atoms, 20 k-points, cell with vacuum, 5 steps): 5 s on one H100 GPU.", "r²SCAN relaxation in a fixed cell, 2 runs (24 atoms, cell with vacuum): 32 s (50 k-points, 7 steps) and 48 s (60 k-points, 6 steps) on 16 vCPUs (AMD EPYC).", "r²SCAN single point, 5 runs: from 9 s (12 atoms, 1,215 k-points) to 62 s (60 atoms, 48 k-points, cell with vacuum) on 16 vCPUs (AMD EPYC), summing to 2.6 min.", "r²SCAN single point (12 atoms, 1,296 k-points): 86 s on 4 vCPUs (Intel Xeon Platinum 8488C).", "Together these used 2.2 vCPU-hours and 5 s of an H100.", "These runs were for 3 cuts of its faces together."]}}